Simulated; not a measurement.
{"formula": "CaIrP", "space_group": "Pmc2_1", "property": "Bader charges", "method": {"name": "r²SCAN, with Bader's analysis of the density", "program": "our DFT code", "known_error": "In our tests on over 100 crystals, our DFT code's and VASP's mean charges of an element differed by 0.01 e in the median, and by about 0.3 e at most, in perchlorates, where our DFT code's match a calculation with all the electrons."}, "notes": ["Sites are numbered by element in the order of the structure's list, and are given only where an element's atoms differ by 0.05 e or more.", "A Bader charge is not an oxidation state: in a salt it's usually smaller, and in an alloy it also counts how the atoms share the space.", "Our own script averages the atoms' charges, and gives any maximum of the density on a bond between two like atoms of a non-metal or metalloid to those atoms.", "Electrons between the atoms, as in an electride, count as an atom's unless the density has a maximum there.", "The values leave out spin–orbit coupling."], "structure": {"cell": {"a": 4.406, "b": 8.091, "c": 6.523}, "sites": [["Ca", "2a", 0, 0.0944, 0], ["Ca", "2a", 0, 0.3705, 0.4496], ["Ir", "2b", 0.5, 0.1537, 0.6878], ["Ir", "2b", 0.5, 0.3396, 0.0846], ["P", "2b", 0.5, 0.1202, 0.3277], ["P", "2b", 0.5, 0.4224, 0.7576]], "relaxed_in": "r²SCAN", "starting_structure": "a calculated one from the Alexandria database"}, "values": {"mean_charges_e": {"Ca": 1.43, "Ir": -0.89, "P": -0.54}, "charges_of_unlike_sites_e": {"Ca1": 1.41, "Ca2": 1.46, "P1": -0.75, "P2": -0.33}, "mean_basin_volumes_Å3": {"Ca": 13.1, "Ir": 25.1, "P": 19.9}}, "ground_state": {"method": "r²SCAN", "program": "our DFT code", "energy_above_hull_meV_per_atom": 60, "magnetic_order": "none"}, "notes_on_the_results": {"notes": ["The remaining notes are on the crystal's structure and ground state.", "The crystal lies 60 meV per atom above another structure of this formula, one built by analogy with a form of SrIrP, in space group P2_13."]}, "run_times": {"this_property": ["Our DFT code, r²SCAN single point with Bader charges (12 atoms, 360 k-points): 98 s on 4 vCPUs (Intel Xeon)."]}}